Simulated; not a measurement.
{"formula": "Ag2CuNiF6", "space_group": "P2_1/c", "property": "orbital make-up of the electronic states", "method": {"name": "r²SCAN+U (U = 3 eV on Cu and 2.4 eV on Ni), with Löwdin's projections of the states", "program": "our DFT code", "known_error": "In our tests on eleven compounds of Cr to Ni, VASP's U, which acts on other orbitals than our DFT code's, gave the d states 1 to 9 points more of the valence edge, in one made the lowest empty state another band's, and moved the d states' centre up by up to 0.4 eV and the anion's p down by up to 0.6 in the five where those were compared, while another choice of orbitals often changes a share by 10 to 60% of itself."}, "notes": ["Our DFT code projects the states on free atoms' orbitals, made orthogonal by Löwdin's method, and our own script averages over energy, so counts and shares are approximate.", "A shell's centre is the mean energy of the middle 80% of its filled states, over all its element's atoms, and its marks are the means around their 10% and 90% points. Its count includes its share of the bonds, so a formally empty shell has one too.", "What a shell has below the lowest energy that is counted, as in the 2s bands of N, O and F, is left out, so its count can be short.", "Energies are from the valence-band top, and states are counted down to −12 eV. A shell may have gaps between its marks, so its centre is a mean and needn't be a level. Weight in a distant band can pull a mark far out, and the centre too.", "The U lowers the filled states of the shell that it acts on and raises the empty ones, so these figures depend on its size.", "The shares of the highest filled and the lowest empty state are means over any states that are degenerate with them. Those within 0.3 eV can differ, since a flatter band nearby can outweigh that state.", "The rest of the states lies in shells that aren't named, such as most elements' outer s, or in no orbital, as between the atoms. Most metals' empty p shells aren't projected on, so their neighbours' counts and shares take in part of that weight.", "The remaining notes are on the crystal's structure and ground state.", "In our tests on five chlorides and bromides, the gap in r²SCAN with a U was up to 1.5 eV too narrow. We have tested no fluoride, whose gap may be several eV too narrow.", "r²SCAN+U can choose the wrong magnetic order, or give one to a crystal that really has none.", "Where Cu is beyond divalent, the gap and the moments can be false: r²SCAN with a U gave both to LaCuO₃, whose films are paramagnetic metals (Wang et al., arXiv:2504.07369, 2025)."], "caution": "The crystal's structure or ground state is in some doubt; see the notes after the results.", "values": {"filled_shells": {"Ag 4d": {"electrons_per_atom": 10.0, "centre_eV": -0.58, "lower_mark_eV": -2.1, "upper_mark_eV": -0.2}, "Cu 3d": {"electrons_per_atom": 9.1, "centre_eV": -3.6, "lower_mark_eV": -6.1, "upper_mark_eV": -1.7}, "Ni 3d": {"electrons_per_atom": 8.1, "centre_eV": -2.47, "lower_mark_eV": -5.6, "upper_mark_eV": -1.2}, "F 2p": {"electrons_per_atom": 5.7, "centre_eV": -3.9, "lower_mark_eV": -5.8, "upper_mark_eV": -1.5}}, "shares_within_0.3_eV_of_the_valence_band_top_percent": {"Ag 4d": 80, "F 2p": 18, "Ni 3d": 1, "the rest": 1}, "shares_within_0.3_eV_of_the_conduction_band_bottom_percent": {"Cu 3d": 77, "F 2p": 18, "Ni 3d": 1, "the rest": 4}, "shares_of_the_highest_filled_state_percent": {"Ag 4d": 74, "F 2p": 23, "Ni 3d": 2}, "shares_of_the_lowest_empty_state_percent": {"Cu 3d": 77, "F 2p": 16, "Ni 3d": 1, "the rest": 5}}, "structure": {"cell": {"a": 5.401, "b": 5.411, "c": 9.986, "beta": 123.04}, "sites": [["Ag", "4e", 0.2563, 0.0285, 0.7498], ["Cu", "2a", 0, 0, 0], ["Ni", "2d", 0.5, 0, 0.5], ["F", "4e", 0.2074, 0.0127, 0.2663], ["F", "4e", 0.2218, 0.7041, 0.0295], ["F", "4e", 0.3261, 0.1934, 0.0303]], "relaxed_in": "r²SCAN+U (U = 3 eV on Cu and 2.4 eV on Ni)", "starting_structure": "a calculated one from the Alexandria database"}, "ground_state": {"method": "r²SCAN+U", "program": "our DFT code", "energy_above_hull_meV_per_atom": 4, "magnetic_order": "antiferromagnetic"}, "notes_on_the_results": {"notes": ["The remaining notes are on the crystal's structure and ground state.", "The electrons with a U may settle in several states, and this is the lowest that a search found in this cell."]}, "run_times": {"this_property": ["Our DFT code, r²SCAN+U single point with density of states (20 atoms, 75 k-points, 700-point k-mesh for the density of states, spin-polarised): 3.7 min on 16 vCPUs (AMD EPYC)."]}}